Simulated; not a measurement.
{"film": "TiSi2", "face": "C54-TiSi₂(131)", "precursor": "TiF4", "co_reactants": ["SiH2Cl2"], "about": "A calculated cycle of thermal atomic layer deposition (ALD), in growth on one face of the film itself, so it says nothing of nucleation on another material. Its values are calculated, and use a measurement only where they say so. The precursor and the process may never have been tried, and volatility wasn't calculated. * marks an adsorbed species, (g) a gas and (s) a solid. Formulas show which atoms are joined, and no multiple bonds.", "caveat": "In rev-vdW-DF2's tests of this slab with Cl, CO and an adatom, a finer k-mesh than the energies' moved an energy of adsorption by up to 0.01 eV (0.8%), a wider cell (where the site was the same) by 0.008 eV (0.5%), and more held layers by 0.01 eV (0.7%), where the percentages are of those energies' mean size. By rev-vdW-DF2's static energies this ending would take up more Si even at the film's Si-poor limit, so a lone fragment here binds to a face that would probably be partly covered. The film is taken to be this form of the crystal, though it may grow in another, or be amorphous.", "series": ["Thermal ALD on C54-TiSi₂(131) with SiH2Cl2, in which the metal's precursor changes", "Thermal ALD on C54-TiSi₂(131) from TiF4, in which the co-reactant changes", "Thermal ALD from TiF4 and SiH2Cl2, in which the film or its face changes"], "conditions": "TiF4 at 10 Pa for 2 s, then SiH2Cl2 at 100 Pa for 10 s, each followed by 5 s in vacuum.", "method": {"slab": "The slab was cut from the crystal at rev-vdW-DF2's lattice (a = 4.805, b = 8.267, c = 8.541 Å), and is 7.5 Å thick, with its lowest 50% of atoms held and Si and Ti outermost. In rev-vdW-DF2 its surface energy is 10% above that of the lowest face that was tried, (111), at chemical potentials midway between those of the film's equilibria with its two neighbouring solids.", "dft": "Plane-wave PAW DFT in our DFT code. Each adsorbed fragment and each step was calculated alone on a slab about 11 to 14 Å wide. Learned potentials proposed poses and paths, and rev-vdW-DF2 gave the structures and the adsorbates' harmonic vibrations. r²SCAN+rVV10, optB88-vdW and RPBE are single points on those. optB88-vdW is close kin to rev-vdW-DF2, so their agreement shows little. RPBE has no dispersion, and can leave a molecule unbound on those structures, which acts as a false barrier to its landing, so its kinetics means little for bulky precursors.", "network": "The steps were listed by rule: the loss of each ligand, the scissions of small fragments, chosen transfers of H and of ligands, and the ways to volatile products. A step outside that list may be faster. A metal complex or silane that any of our cycles doses is taken only in the pose in which it lands, even where a step makes it on the face. Some have a form that is lower by 0.2 to about 2 eV, so such a step can be far too slow.", "rates": "Harmonic transition-state theory, on the adsorbates' own modes less a saddle's lowest, with those under 50 cm⁻¹ raised to that, and ideal gases with their full entropy. There's no tunnelling, and equivalent paths count once. Diffusion and a molecule's landing in its adsorbed state are assumed to have no barrier. An atom joins or leaves a solid, with no barrier, as a bare adatom. On a flat face a lone one usually lies well above the solid, so the last ligand may leave more easily at a real step or island. A metal atom can also do so with one of the face's O, as at a kink, and in a further run with one halogen. Either can give etching, which may or may not be real. Where DFT's layers of a compound film's own elements, or of Al or Zn, gather into islands, atoms also pass straight between those and the solids, which can speed etching as well as growth, though a step's values are a lone adatom's. Other atoms first have to leave theirs.", "simulation": "Our own mean-field rate equations, with 15 sites a nm² and nothing fitted to measurements, ran from the clean face for up to 100 cycles. Residues can go on building up for thousands, so even a growth that isn't marked as still changing may later fall, or stop. By-products never return, one with a metal, Si or B but no C or H leaves no faster than its vapour pressure in that functional allows (where it isn't also a reactant, and the calculated solids and 100 Pa of O2 can make it up; RPBE's is often many powers of ten above the others', and can give false etching), and the face keeps its structure. In a cycle, residues stay on top and block the face, and a solid that their chemical potentials favour is only noted. The precursor was also run by itself, on the steps that all its cycles on this face share, and once more with its metal's carbides, nitrides, oxides and phosphides free to grow and one atomic layer of the film within reach. Any carbon of its own can also become graphite, with no barrier, in a third such run, and in no other. In those three its own O, and its N except on a nitride, are crowded as its other fragments are. No other solid has a surface of its own, so the model can miss the growth of an oxide that ends a real window. The cycles ended sooner only where they repeated exactly, or were very slow to integrate. Any others are marked as still changing if their deposit varied by over 5% plus 0.005 atoms a nm² in the last 30, unless they swing. A swing's mean can depend on the time steps. The metal and each calculated compound of the film's two elements can grow, with no barrier to nucleation or to mixing, though a bare metal atom reaches a compound only through its pure solid, and one atomic layer of the earlier film can react in each cycle, or in the whole of a reactant's run by itself. Many windows rest on that depth. Si or B that nothing takes up stays adsorbed, so its dose limits itself by assumption. Bare foreign adatoms that are under 1e-20 a site name no solid, unless the face also holds islands of them, or bare carbon chains.", "crowding": "A fragment's binding weakens as in DFT's layers of it, or of one with the same two or more atoms other than H, and steeply beyond the densest, which a small cell can make too sharp for a large ligand. Any other, and NH3, is raised by the layer's spreading pressure times its van der Waals footprint, and if it's volatile by at most its binding. Any attraction in DFT's layers is left out, unless single atoms gather into islands. A gas with a calculated vapour pressure counts as volatile above 1e-4 Pa, a sharp switch that can itself start or stop the growth. Only this cycle's own layers lend their curves, so another cycle on this face may crowd the same fragment differently. A molecule that may lie on top of the layer takes almost no room, so one that evaporates slowly can pile up past a layer. A metal complex's saddle is raised as its reactants are, and any other by the mean of its two sides. There are no hydrogen bonds between unlike species, so NH3 and H2O are hindered too much. In 5678 of our rev-vdW-DF2 calculations of a fragment or a saddle in a layer of another, made after this rule was chosen, the mean rise was 0.52 eV, and 0.80 eV by this rule, whose mean error was 0.50 eV (77% of the rises' mean size). 40% of those layers were of O, CO, Cl or F, and 75% on pure metals. A full layer can jam, since a step's products need their whole size in it, which can give a false lack of growth. Growth can be very sensitive to those sizes: making one residue 7% smaller cut one cycle's a hundredfold, and giving fragments that differ only in H their own sizes, in place of one, moved some onsets by over 200 K, in several functionals alike. The model also assumes that H crowds only H, that bare metal atoms crowd only each other, that a co-reactant's own O, N, halogen, Si, B, Al or Zn species crowd only each other (but for O beside a halide or oxide precursor), and that all the rest crowd each other. In DFT's layers those groups do crowd each other. The assumption stands in for a real layer's defects and for reactions on top of it, so the groups' amounts can add up to more than a real face holds. One further run has a single group."}, "checks_against_measurements": ["This model missed our pass mark against published processes (70% of each outcome right, and temperatures within 50 K, better than guessing their median and 75% in order). So did an earlier version, whose cases guided its changes. It ran at its own doses, on flat faces, and is fitted to no case, but wasn't built blind to any. Growth counted, self-limited or not, at any temperature that the paper tried, unless one foreign solid stayed favoured. The figures are rev-vdW-DF2's. Its new cases are too few for a pass. Of 6 processes that grew the metal, it grew it in 3, but all of those are just old cases with one more dose. In 6 that grew an oxide or a nitride, it grew no metal, but nothing else either. For 7 precursors, its temperatures of decomposition were a mean 219 K from the published ones (42% of the absolute temperature; +162 K with its sign), or 120 K (23%; +40 K) if their carbon can become graphite, against 85 K for guessing their median. Many of the published ones are only upper bounds, and one is disputed. On the old cases, which are no test of the changes, it grew the metal in 19 of the 24 that did (RPBE in 4, and rev-vdW-DF2 in 2 if every adsorbate crowds every other), and wrongly in 3 of the 11 that didn't. It was off by 78 K (16%; +58 K) in 18 lowest reported temperatures of growth, against 47 K for guessing, and by 267 K (50%; +255 K) in 8 of decomposition, or 126 K (24%; +37 K) with graphite, against 86 K. Temperatures outside 50 to 650 °C count as those ends, and without graphite 9 of the 15 precursors didn't decompose below 650 °C. Most of the processes that grew the metal burn the ligands of Ru, Rh or Ir, and none confirms the model's growth from a chloride, or of a silicide or an aluminide.", "The model also missed our pass mark on published processes for Co, Cu, Ni, Pt, W and four nitrides, with no silicide or aluminide among them. They were listed beforehand, but the model was then changed after runs on closely related cycles, and a few weren't calculated. In rev-vdW-DF2 it grew the metal in 13 of 15 that did (7 if every adsorbate crowds every other, and 4 in RPBE), though two of those were only a Cu precursor's own decomposition. The count stayed at 13 until more of nitrogen's steps were added, which made it 14, but that came after these results had been seen, so the gain is no test. It grew the metal in just 2 of 12 more that had been set aside as poorer tests. It grew a conducting nitride in 2 of 10 that did, and only from 450 °C. Of 28 that gave an oxide, another nitride or nothing, it wrongly grew the conductor in 11 (4 with that crowding), and nothing in 14. With O₂ or O₃ as the only co-reactant, all 12 processes of Co, Cu, Ni and W really gave oxides, but it gave the metal in 7. It was off by a mean 122 K (23% of the absolute temperature; +89 K with its sign) in 11 lowest reported temperatures of growth, most of all on the nitrides, against 79 K for guessing their median. In 11 temperatures of decomposition, many only bounds and none on Cu or Ni, it was off by 264 K (51%; +264 K), or 135 K (26%; +84 K) with graphite, against 66 K. Those figures count as 650 °C the 2 that didn't grow below that, and the 7 that didn't decompose (1 with graphite).", "Against the tabulated enthalpies of 26 whole reactions of 12 precursors (halides, carbonyls and RuO₄), for each molecule of precursor, the mean absolute error was 1.57 eV (47% of the mean size) in rev-vdW-DF2, 1.59 (47%) in r²SCAN+rVV10, 1.94 (57%) in optB88-vdW and 1.76 (52%) in RPBE. Every one was too far uphill in every method, so the methods' spread doesn't show this error. VASP repeated three of them in all but RPBE, and was a further 0.05 to 0.36 eV uphill (2% to 13% of the error). In rev-vdW-DF2, 93 differences between them of over 0.3 eV (5.1 on average) were 15% off, and 95% had the right sign. So rev-vdW-DF2 missed our pass mark (0.5 eV and 15%). For 3 that burn two precursors' ligands, the mean absolute error was 5.53 eV (8.9% of the mean size) in rev-vdW-DF2, 4.46 (7.1%) in r²SCAN+rVV10, 5.67 (9.1%) in optB88-vdW and 4.88 (7.8%) in RPBE. So rev-vdW-DF2 missed our pass mark (the same).", "Against 15 barriers of small molecules on Ru, Rh, Ir and NiAl, derived from measurements (three are those of functionals that match molecular beams, one of them RPBE), the mean absolute error was 0.41 eV (46% of the mean size) in rev-vdW-DF2, 0.50 (55%) in r²SCAN+rVV10, 0.35 (39%) in optB88-vdW and 0.16 (18%) in RPBE. On average rev-vdW-DF2 put the 7 from the gas 0.56 eV (77%) too low, the 5 splittings on the surface 0.29 eV (31%) too low and the 3 recombinations 0.28 eV (22%) too high. In rev-vdW-DF2, 29 differences between them of over 0.2 eV (0.87 on average) were 58% off, and 86% had the right sign. So rev-vdW-DF2 missed our pass mark (0.2 eV and 25%, with differences under 50% off and 85% right in sign). RPBE met it. Trends between faces are barely tested. No measured case had a halogen, a precursor or a large ligand, or was on Mo or a silicide.", "Against 9 binding energies of H, O and small molecules on Ru, Rh and Ir, derived from measurements, the mean absolute error was 0.33 eV (29% of the mean size) in rev-vdW-DF2, 0.49 (43%) in r²SCAN+rVV10, 0.33 (29%) in optB88-vdW and 0.29 (25%) in RPBE. In rev-vdW-DF2, all of them were too strong. RPBE's error is mostly that of NH₃ and two alkanes, which it binds too weakly or not at all. In rev-vdW-DF2, 7 differences between them of over 0.2 eV (0.61 on average) were 25% off, and 100% had the right sign. So rev-vdW-DF2 missed our pass mark (0.2 eV and 25%, with differences under 50% off and 85% right in sign). Trends between faces are barely tested. No measured case had a halogen, a precursor or a large ligand, or was on Mo or a compound."], "this_network": {"fragments": 48, "steps": {"with a saddle": 57, "with no saddle on their lowest proposed path": 4, "with an estimated top": 3, "dropped, since a fragment of theirs falls apart by itself": 3, "left out for want of a value": 1}, "layers": 9, "left_out": ["SiCl* + H* → HCl* + Si*"]}, "how_steps_are_given": "Each functional's list is the reaction energy and the barrier (electronic, in eV), and log10 of the rate constant per second at 200, 300 and 400 °C. All are for the bare face, and count from reactants that lie apart, so crowding changes them. A rate is the constant times each reactant's coverage, and a landing's is for one site at its dose's pressure. The bonds and the prefactor are rev-vdW-DF2's, and the prefactor goes with the electronic barrier at 300 °C. The lists of fastest steps rank only scissions, chosen transfers and desorption, and not additions or most other reverse steps, which may be faster.", "cycle": {"simulation": "rev-vdW-DF2's at 425 °C", "outcome": "self-limited growth", "its last cycle's balance for each Ti atom, to two figures, without traces but with side reactions, which an endless supply of gas can make huge": "34 TiF4(g) + 320 SiH2Cl2(g) → TiSi2(s) + 33 TiF3(g) + 300 SiCl2(g) + 18 SiF2(g) + 300 H2(g) + 41 HCl(g)", "doubt": "For its gases to leave at 425 °C, the model's crowding has to weaken their binding: TiF3's by at least 1.3 eV. On a real face they may stay, or react in another way.", "route": "One closed route along that cycle's net flows, for one unit of TiSi2. Others run beside it, so its net reaction needn't be the balance.", "net": {"reaction": "TiF4(g) + 4 SiH2Cl2(g) → TiSi2(s) + 2 SiF2(g) + 8 HCl(g)", "electronic energy, and free energy at 200, 300 and 400 °C with each gas at 1 bar, in eV": {"rev-vdW-DF2": [7.79, 4.49, 3.85, 3.21], "r²SCAN+rVV10": [8.85, 5.55, 4.91, 4.27], "optB88-vdW": [8.49, 5.19, 4.55, 3.9], "RPBE": [8.04, 4.75, 4.11, 3.46]}, "agreement": "The functionals agree on the sign at 300 °C, where they differ by up to 1.06 eV, or 24% of its mean size.", "by_other_methods": {"about": "Enthalpy at 298 K, partly from measurement. The gases and the solid's free atoms are in each method, in Gaussians, with rev-vdW-DF2's vibrations. The atoms condense by their elements' measured enthalpies of sublimation (CRC Handbook, 2000), and a compound forms from its elements in rev-vdW-DF2. It has no spin–orbit coupling, whose lowering of a heavy atom would put deposition further downhill. No rate or simulation uses it. Against the tabulated enthalpies of 12 reductions of gaseous halides and oxides by H₂, the mean absolute error was 0.46 eV (20% of the mean size) in ωB97M-V, 0.55 (23%) in ωB97M(2) and 0.35 (15%) in CCSD(T). So ωB97M-V missed our pass mark (0.5 eV and 15%). On the 26 reactions by which the slabs' methods were checked, the mean absolute error was 0.72 eV (21% of the mean size) in ωB97M-V, 0.85 (25%) in ωB97M(2) and 0.32 (9.4%) in CCSD(T). On the 3 that burn ligands, the mean absolute error was 1.68 eV (2.7% of the mean size) in ωB97M-V, 1.68 (2.7%) in ωB97M(2) and 0.32 (2.1%) in CCSD(T) (on the 1 that gave a value). No scored case had Rh or Ir.", "enthalpy_at_25_°C_eV": {"CCSD(T)": 6.92, "ωB97M-V": 6.88, "ωB97M(2)": 7.1}}}, "doses": [{"dose": "TiF4", "sum": "TiF4(g) + 1/2 Si* → TiF3* + 1/2 SiF2(g)", "steps": [{"step": "TiF4(g) → TiF4*", "rev-vdW-DF2": [-2.57, 0.0, 3.9, 3.8, 3.8], "r²SCAN+rVV10": [-2.91, 0.0, 3.9, 3.8, 3.8], "optB88-vdW": [-2.68, 0.0, 3.9, 3.8, 3.8], "RPBE": [-1.59, 0.0, 3.9, 3.8, 3.8]}, {"step": "TiF4* → TiF3* + F*", "rev-vdW-DF2": [-0.86, 0.3, 9.7, 10.3, 10.6], "r²SCAN+rVV10": [-0.86, 0.36, 9.1, 9.8, 10.2], "optB88-vdW": [-0.87, 0.31, 9.6, 10.2, 10.6], "RPBE": [-0.91, 0.21, 10.7, 11.1, 11.3], "bonds_at_the_saddle": "Ti–F 3.04 Å", "log10_prefactor": 12.9}, {"step": "Si* + F* → SiF*", "times": "1/2", "rev-vdW-DF2": [0.88, 0.99, 1.7, 3.5, 4.8], "r²SCAN+rVV10": [0.81, 0.97, 1.9, 3.7, 5.0], "optB88-vdW": [0.91, 1.02, 1.4, 3.3, 4.6], "RPBE": [0.87, 0.99, 1.7, 3.5, 4.8], "bonds_at_the_saddle": "F–Si 1.67 Å", "log10_prefactor": 12.2}, {"step": "SiF* + F* → SiF2*", "times": "1/2", "rev-vdW-DF2": [0.36, 0.4, 8.0, 8.8, 9.3], "r²SCAN+rVV10": [0.29, 0.38, 8.3, 9.0, 9.5], "optB88-vdW": [0.37, 0.42, 7.8, 8.6, 9.2], "RPBE": [0.43, 0.47, 7.3, 8.1, 8.8], "bonds_at_the_saddle": "F–Si 2.11 Å", "log10_prefactor": 12.3}, {"step": "SiF2* → SiF2(g)", "times": "1/2", "rev-vdW-DF2": [2.49, 2.49, -8.6, -4.1, -1.0], "r²SCAN+rVV10": [2.98, 2.98, -13.8, -8.4, -4.7], "optB88-vdW": [2.43, 2.43, -7.9, -3.6, -0.6], "RPBE": [1.97, 1.97, -3.0, 0.5, 2.9], "log10_prefactor": 17.8}]}, {"dose": "SiH2Cl2", "sum": "TiF3* + 4 SiH2Cl2(g) → TiSi2(s) + 3/2 SiF2(g) + 8 HCl(g) + 1/2 Si*", "steps": [{"step": "SiH2Cl2(g) → SiH2Cl2*", "times": "4", "rev-vdW-DF2": [-1.65, 0.0, 4.9, 4.9, 4.8], "r²SCAN+rVV10": [-1.66, 0.0, 4.9, 4.9, 4.8], "optB88-vdW": [-1.58, 0.0, 4.9, 4.9, 4.8], "RPBE": [-0.65, 0.0, 4.9, 4.9, 4.8]}, {"step": "TiF3* → TiF2* + F*", "rev-vdW-DF2": [-0.05, 1.04, 1.6, 3.5, 4.9], "r²SCAN+rVV10": [0.02, 0.3, 2.5, 4.0], "optB88-vdW": [-0.06, 1.03, 1.7, 3.6, 5.0], "RPBE": [0.02, 1.04, 1.6, 3.6, 4.9], "bonds_at_the_saddle": "Ti–F 3.78 Å", "log10_prefactor": 12.7}, {"step": "SiH2Cl2* → SiHCl2* + H*", "times": "4", "rev-vdW-DF2": [-0.55, 0.0, 12.5, 12.4, 12.4], "r²SCAN+rVV10": [-0.48, 0.0, 12.5, 12.5, 12.5], "optB88-vdW": [-0.56, 0.0, 12.4, 12.4, 12.4], "RPBE": [-0.4, 0.0, 12.5, 12.5, 12.4], "bonds_at_the_saddle": "Si–H 1.81 Å", "log10_prefactor": 12.4}, {"step": "SiHCl2* → SiHCl* + Cl*", "times": "4", "note": "Its lowest proposed path had no saddle. Any further barrier is the height of a pose on that path over the lowest one.", "rev-vdW-DF2": [-0.87, 0.0, 12.9, 12.7, 12.6], "r²SCAN+rVV10": [-1.06, 0.0, 13.0, 13.1, 13.1], "optB88-vdW": [-0.85, 0.0, 12.4, 12.4, 12.3], "RPBE": [-0.94, 0.0, 13.0, 13.1, 13.1], "log10_prefactor": 12.7}, {"step": "TiF2* → TiF* + F*", "rev-vdW-DF2": [0.96, 1.18, 0.2, 2.4, 3.9], "r²SCAN+rVV10": [0.97, 1.09, 1.1, 3.2, 4.6], "optB88-vdW": [0.93, 1.11, 0.9, 3.0, 4.4], "RPBE": [0.85, 1.21, -0.1, 2.1, 3.7], "bonds_at_the_saddle": "Ti–F 3.19 Å", "log10_prefactor": 12.8}, {"step": "SiHCl* → SiCl* + H*", "times": "4", "note": "In DFT further bonds parted beyond its top.", "rev-vdW-DF2": [0.33, 0.37, 9.5, 10.2, 10.6], "r²SCAN+rVV10": [0.37, 0.49, 8.3, 9.2, 9.8], "optB88-vdW": [0.33, 0.38, 9.4, 10.1, 10.5], "RPBE": [0.2, 0.4, 9.2, 9.9, 10.4], "bonds_at_the_saddle": "Si–H 2.22 Å", "log10_prefactor": 13.4}, {"step": "SiCl* → Cl* + Si*", "times": "4", "rev-vdW-DF2": [-1.02, 0.01, 12.1, 12.1, 12.1], "r²SCAN+rVV10": [-0.97, 0.02, 12.0, 12.0, 12.0], "optB88-vdW": [-1.07, 0.01, 12.1, 12.1, 12.1], "RPBE": [-0.91, 0.02, 12.0, 12.0, 12.1], "bonds_at_the_saddle": "Si–Cl 2.11 Å", "log10_prefactor": 12.2}, {"step": "TiF* → Ti* + F*", "rev-vdW-DF2": [0.51, -0.1, 2.2, 3.9], "r²SCAN+rVV10": [0.65, -1.5, 1.1, 2.9], "optB88-vdW": [0.52, 0.2, 2.5, 4.0], "RPBE": [0.49, 0.8, 2.9, 4.5], "bonds_at_the_saddle": "Ti–F 3.61 Å", "log10_prefactor": 13.2}, {"step": "Si* + F* → SiF*", "times": "3/2", "values": "as above"}, {"step": "SiF* + F* → SiF2*", "times": "3/2", "values": "as above"}, {"step": "SiF2* → SiF2(g)", "times": "3/2", "values": "as above"}, {"step": "Cl* + H* → HCl(g)", "times": "8", "note": "No minimum was found for HCl*, whose pieces stand for it.", "rev-vdW-DF2": [2.25, 2.25, -8.7, -4.5, -1.7], "r²SCAN+rVV10": [2.33, 2.33, -9.5, -5.2, -2.3], "optB88-vdW": [2.33, 2.33, -9.5, -5.2, -2.2], "RPBE": [1.76, 1.76, -3.4, -0.2, 2.0], "log10_prefactor": 15.3}, {"step": "Ti* → Ti(s)", "reaction_energy_eV": {"rev-vdW-DF2": -0.28, "r²SCAN+rVV10": -0.21, "optB88-vdW": -0.27, "RPBE": -0.27}}, {"step": "1/2 Ti(s) + Si* → 1/2 TiSi2(s)", "times": "2", "reaction_energy_eV": {"rev-vdW-DF2": -0.21, "r²SCAN+rVV10": -0.22, "optB88-vdW": -0.13, "RPBE": -0.18}}]}]}, "competing_reactions": {"fastest_steps_of_each_reactant_and_ligand": {"TiF4*": [{"step": "TiF4* → TiF3* + F*", "values": "as above"}, {"step": "TiF4* + Si* → TiF3* + SiF*", "rev-vdW-DF2": [0.02, 0.97, 2.8, 4.6, 5.8], "r²SCAN+rVV10": [-0.05, 1.1, 1.3, 3.4, 4.8], "optB88-vdW": [0.04, 0.97, 2.8, 4.6, 5.8], "RPBE": [-0.05, 0.96, 2.9, 4.6, 5.9], "bonds_at_the_saddle": "Ti–F 3.51 Å, F–Si 2.34 Å", "log10_prefactor": 13.1}, {"step": "TiF4* + SiH3* → TiF3* + SiH3F*", "rev-vdW-DF2": [0.17, 1.11, 0.9, 3.1, 4.6], "r²SCAN+rVV10": [0.23, 1.28, -0.9, 1.6, 3.3], "optB88-vdW": [0.16, 1.04, 1.7, 3.8, 5.2], "RPBE": [0.17, 1.14, 0.6, 2.8, 4.4], "bonds_at_the_saddle": "Ti–F 3.41 Å, F–Si 2.32 Å", "log10_prefactor": 12.9}, {"step": "TiF4* → TiF4(g)", "rev-vdW-DF2": [2.57, 2.57, -10.0, -5.4, -2.2], "r²SCAN+rVV10": [2.91, 2.91, -13.7, -8.5, -4.8], "optB88-vdW": [2.68, 2.68, -11.2, -6.4, -3.1], "RPBE": [1.59, 1.59, 0.4, 3.1, 5.1], "log10_prefactor": 17.1}], "SiH2Cl2*": [{"step": "SiH2Cl2* → SiHCl2* + H*", "values": "as above"}, {"step": "SiH2Cl2* → SiH2Cl* + Cl*", "rev-vdW-DF2": [-1.15, 0.36, 8.8, 9.5, 10.0], "r²SCAN+rVV10": [-1.28, 0.44, 7.9, 8.8, 9.4], "optB88-vdW": [0.31, 9.3, 9.9, 10.3], "RPBE": [-1.25, 0.31, 9.3, 9.9, 10.3], "bonds_at_the_saddle": "Si–Cl 3.73 Å", "log10_prefactor": 12.6}, {"step": "SiH2Cl2* → SiH2Cl2(g)", "rev-vdW-DF2": [1.65, 1.65, -0.8, 2.1, 4.2], "r²SCAN+rVV10": [1.66, 1.66, -1.0, 2.0, 4.1], "optB88-vdW": [1.58, 1.58, -0.2, 2.7, 4.7], "RPBE": [0.65, 0.65, 9.7, 10.9, 11.6], "log10_prefactor": 16.6}]}, "the_precursor_alone": {"about": "One dose and purge of the precursor on the clean face at 400 °C, in rev-vdW-DF2's simulation.", "gases_given_off_less_taken_up_per_nm2": {"TiF4(g)": -4.8, "SiF2(g)": 2.4, "TiF3(g)": 0.71, "SiF4(g)": 0.0089}, "left_on_each_nm2": {"TiF3*": 4.1, "Si*": 2.8, "TiF2*": 0.083}, "doubt": "For its gases to leave at 400 °C, the model's crowding has to weaken their binding: TiF3's by at least 1.4 eV. On a real face they may stay, or react in another way.", "one_of_its_routes": "1/2 TiSi2(s) + TiF4(g) → 1/2 TiSi(s) + TiF3* + 1/2 SiF2(g)", "steps": [{"step": "TiF4(g) → TiF4*", "values": "as above"}, {"step": "TiF4* → TiF3* + F*", "values": "as above"}, {"step": "TiSi2(s) → TiSi(s) + Si*", "times": "1/2", "reaction_energy_eV": {"rev-vdW-DF2": -0.51, "r²SCAN+rVV10": -0.6, "optB88-vdW": -0.61, "RPBE": -0.53}}, {"step": "Si* + F* → SiF*", "times": "1/2", "values": "as above"}, {"step": "SiF* + F* → SiF2*", "times": "1/2", "values": "as above"}, {"step": "SiF2* → SiF2(g)", "times": "1/2", "values": "as above"}]}, "by_thermodynamics": {"about": "Each reactant's most favourable overall reaction by itself or with the film, whatever its rate, among the calculated solids and this network's gases, by rev-vdW-DF2's free energy at 300 °C.", "TiF4": {"reaction": "2 TiSi2(s) + TiF4(g) → 3 TiSi(s) + SiF4(g)", "electronic energy, and free energy at 200, 300 and 400 °C with each gas at 1 bar, in eV": {"rev-vdW-DF2": [-0.56, -0.35, -0.31, -0.28], "r²SCAN+rVV10": [-1.02, -0.81, -0.77, -0.74], "optB88-vdW": [-0.76, -0.55, -0.51, -0.48], "RPBE": [-0.28, -0.07, -0.03, 0.01]}, "agreement": "The functionals agree on the sign at 300 °C, where they differ by up to 0.74 eV, or 183% of its mean size."}, "SiH2Cl2": {"reaction": "1/2 TiSi2(s) + SiH2Cl2(g) → 2 Si(s) + 1/2 TiCl4(g) + H2(g)", "electronic energy, and free energy at 200, 300 and 400 °C with each gas at 1 bar, in eV": {"rev-vdW-DF2": [-0.24, -0.46, -0.5, -0.54], "r²SCAN+rVV10": [-0.2, -0.42, -0.46, -0.5], "optB88-vdW": [-0.43, -0.65, -0.69, -0.73], "RPBE": [-0.13, -0.35, -0.39, -0.43]}, "agreement": "The functionals agree on the sign at 300 °C, where they differ by up to 0.30 eV, or 59% of its mean size."}}, "decomposition_in_the_gas": {"method": "Single points in Gaussian bases in our DFT code, on PBE0-D3(BJ) structures, for the single steps that a search with the learned potential OrbMol-v2 found likeliest. Saddles have transition-state theory's rates, and bonds that break without one a ceiling, from rejoining at every collision. The rates are for 10 Pa of the vapour in 100 Pa of N2, and are forward ones alone, so less is lost where the products rejoin. Surfaces, chains and routes of several steps aren't counted, and can be far faster. Against 5 measured rates of silanes' and aluminium alkyls' eliminations at high pressure, the rates were off by a mean factor of 18.1 in ωB97M-V, 19.8 in PBE0-D3(BJ) and 86.0 in r²SCAN-D4. As free-energy barriers, in ωB97M-V, 8 differences between them of over 0.2 eV (0.68 on average) were 29% off, and 100% had the right sign. So ωB97M-V missed our pass mark (tenfold, with differences under 50% off and 85% right in sign). No transition metal's rate was checked, nor the slowing at low pressure. These rates aren't in the simulation.", "TiF4": {"fastest_at_400_°C": "TiF4 → TiF3 + F", "log10 of a ceiling on the calculated channels' forward rate per second at 200, 300 and 400 °C": {"ωB97M-V": [-42.3, -32.2, -25.2], "PBE0-D3(BJ)": [-42.5, -32.3, -25.3], "r²SCAN-D4": [-46.8, -35.9, -28.3], "ωB97M(2)": [-43.5, -33.2, -26.0], "CCSD(T)": [-43.4, -33.1, -26.0]}}, "SiH2Cl2": {"fastest_at_400_°C": "SiH2Cl2 → SiHCl + HCl", "log10 of the calculated channels' forward rate per second at 200, 300 and 400 °C": {"ωB97M-V": [-18.9, -13.3, -9.4], "PBE0-D3(BJ)": [-17.4, -12.1, -8.4], "r²SCAN-D4": [-18.2, -12.7, -8.9], "ωB97M(2)": [-19.7, -14.0, -10.0], "CCSD(T)": [-19.3, -13.6, -9.7]}}}}, "simulated_growth": {"about": "Simulated every 25 °C. Growth is the metal's atoms a nm² in the last cycle, and counts from 0.15. It's unlimited, as in chemical vapour deposition, if it's over 30 or if a dose of the precursor by itself still deposits over a quarter as much after 200 to 1,900 s of it, on the shared steps, which lack any traps or routes that this cycle's add. That deposit may then still be changing, by tenfold or more. What one reactant deposits otherwise is named at about that share, and etching is a net loss of the metal. Such rates assume an endless supply of gas. Self-limited growth needn't be saturated, since the cycle may clear the residues that stop a reactant by itself. A window is where growth is self-limited, the metal's share of the deposit is within 9 at.% of the film's, the precursor doesn't go on depositing with its residues, and no foreign solid is named. One is named only if it's favoured at the end of every dose (in unlimited growth, of the precursor's), among the elements and the incomplete set of compounds, nearly all binary, that were calculated. The face also has to hold over one atom a nm² of each of its foreign elements, even if only in whole ligands, so a solid may be favoured within a window too. Of several, the one that gains most for each of its atoms is named, though another may be more stable. All four functionals put every checked deposition from a halide, a carbonyl or RuO4 too far uphill, by about half of its enthalpy's mean size, so a lack of growth, or etching, may be false even where they agree.", "doubt": "TiF3 leaves as fast as its vapour pressure in the model allows at 275 to 325 °C in rev-vdW-DF2; 375 to 475 °C in r²SCAN+rVV10; 325 to 400 °C in optB88-vdW. That rate is an upper bound, and the pressure can be several powers of ten off, so any etching, onset or end of growth there is unsure. Whether the film grows up to 400 °C in rev-vdW-DF2 is reversed if a metal atom can join or leave the film with one halogen, as at a kink. Near or below the simulated amounts of Si*, DFT's layers rebuild the face or react, so their saturation is unsure, and a real face may go on reacting.", "rev-vdW-DF2": {"outcomes": {"50 °C": "no growth of TiSi2, with solid TiCl3 favoured", "75 to 400 °C": "no growth of TiSi2", "425 to 475 °C": "self-limited growth", "500 to 575 °C": "self-limited growth; a dose converts or removes nearly all of the main solid within reach, so the amounts may depend on that assumed depth", "600 to 650 °C": "etching; a dose converts or removes nearly all of the main solid within reach, so the amounts may depend on that assumed depth"}, "°C": [100, 150, 200, 250, 300, 350, 400], "Ti in a cycle": [0, 0, 0, 0, 0, 0, 0.033], "Si in a cycle": [0, 0, 0, 0, 0, 0, 0.066], "Ti from the precursor alone": [0, 0, 0, 0, 0, -0.0076, -0.11], "still_changing_in_the_last_cycle": "75 °C", "at_400_°C_where_the_cycles_give_no_growth": {"left_on_each_nm2": {"Si*": 14, "TiF2*": 2.2, "TiF3*": 1.9, "F*": 0.057}, "most_limiting_step": "TiF* → Ti* + F*, in the dose and purge of SiH2Cl2. Made ten times faster both ways, it raises the growth a few cycles later from 0.033 to 0.24, the most of 13 tried that pile up no residue. Over the last 20 of 200 more cycles the mean growth is 0.24 with that haste, and 0.033 without. It makes a bare adatom, which real growth may not need."}}, "r²SCAN+rVV10": {"outcomes": {"50 to 100 °C": "no growth of TiSi2, with solid TiCl3 favoured", "125 to 475 °C": "no growth of TiSi2", "500 °C": "self-limited growth", "525 to 575 °C": "self-limited growth; a dose converts or removes nearly all of the main solid within reach, so the amounts may depend on that assumed depth", "600 to 650 °C": "etching; a dose converts or removes nearly all of the main solid within reach, so the amounts may depend on that assumed depth"}, "°C": [100, 150, 200, 250, 300, 350, 400], "Ti in a cycle": [0, 0, 0, 0, 0, 0, 0], "Si in a cycle": [0.0069, 0, 0, 0, 0, 0, 0], "Ti from the precursor alone": [0, 0, 0, 0, 0, 0, -0.046], "at_400_°C_where_the_cycles_give_no_growth": {"left_on_each_nm2": {"Si*": 14, "TiF3*": 3.7, "TiF2*": 0.44}, "most_limiting_step": "TiF* → Ti* + F*, in the dose and purge of SiH2Cl2. Made ten times faster both ways, it raises the growth a few cycles later from 0.0003 to 0.0026, the most of 11 tried that pile up no residue. Over the last 20 of 200 more cycles the mean growth is 0.0026 with that haste, and 0.0003 without. It makes a bare adatom, which real growth may not need."}}, "optB88-vdW": {"outcomes": {"50 to 75 °C": "no growth of TiSi2, with solid TiCl3 favoured", "100 to 400 °C": "no growth of TiSi2", "425 °C": "self-limited growth", "450 to 525 °C": "self-limited growth; a dose converts or removes nearly all of the main solid within reach, so the amounts may depend on that assumed depth", "550 °C": "no growth of TiSi2; a dose converts or removes nearly all of the main solid within reach, so the amounts may depend on that assumed depth", "575 to 650 °C": "etching; a dose converts or removes nearly all of the main solid within reach, so the amounts may depend on that assumed depth"}, "°C": [100, 150, 200, 250, 300, 350, 400], "Ti in a cycle": [0, 0, 0, 0, 0, 0, 0.07], "Si in a cycle": [0, 0, 0, 0, 0, 0, 0.14], "Ti from the precursor alone": [0, 0, 0, 0, 0, -0.026, -0.14], "at_400_°C_where_the_cycles_give_no_growth": {"left_on_each_nm2": {"Si*": 14, "TiF2*": 2.1, "TiF3*": 2.0, "F*": 0.069}, "most_limiting_step": "TiF* → Ti* + F*, in the dose and purge of SiH2Cl2. Made ten times faster both ways, it raises the growth a few cycles later from 0.07 to 0.39, the most of 12 tried that pile up no residue. Over the last 20 of 200 more cycles the mean growth is 0.39 with that haste, and 0.07 without. It makes a bare adatom, which real growth may not need."}}, "RPBE": {"outcomes": {"50 to 350 °C": "no growth of TiSi2", "425 to 450 °C": "self-limited growth; a dose converts or removes nearly all of the main solid within reach, so the amounts may depend on that assumed depth", "475 to 650 °C": "etching; a dose converts or removes nearly all of the main solid within reach, so the amounts may depend on that assumed depth"}, "°C": [100, 150, 200, 250, 300, 350, 400], "Ti in a cycle": [0, 0, 0, 0, 0, 0.1, 1.5], "Si in a cycle": [0, 0, 0, 0, 0, 0.2, 3.1], "Ti from the precursor alone": [0, 0, 0, 0, -0.011, -0.092, "etches all within reach"], "at_350_°C_where_the_cycles_give_no_growth": {"left_on_each_nm2": {"Si*": 14, "TiF3*": 1.8, "TiF2*": 1.5, "F*": 0.099}, "most_limiting_step": "TiF* → Ti* + F*, in the dose and purge of SiH2Cl2. Made ten times faster both ways, it raises the growth a few cycles later from 0.1 to 0.47, the most of 13 tried that pile up no residue. Over the last 20 of 200 more cycles the mean growth is 0.47 with that haste, and 0.1 without. It makes a bare adatom, which real growth may not need."}}, "rev-vdW-DF2, if every adsorbate crowds every other": {"50 to 400 °C": "no growth of TiSi2", "425 to 450 °C": "self-limited growth", "475 to 525 °C": "self-limited growth; a dose converts or removes nearly all of the main solid within reach, so the amounts may depend on that assumed depth", "550 to 650 °C": "etching; a dose converts or removes nearly all of the main solid within reach, so the amounts may depend on that assumed depth"}}, "one_simulated_cycle": {"about": "Cycle 3 of rev-vdW-DF2's simulation at 425 °C, on each nm². Only the largest amounts are given.", "doses": [{"dose": "TiF4", "gases_given_off_less_taken_up": {"TiF4(g)": -8.8, "TiF3(g)": 8.5, "SiF2(g)": 3.4}, "left_after_its_purge": {"Si*": 11, "TiF3*": 3.8, "TiF2*": 0.37}, "change_in_solids": {"TiSi2(s)": -0.11, "TiSi(s)": 0.07}}, {"dose": "SiH2Cl2", "gases_given_off_less_taken_up": {"SiH2Cl2(g)": -83, "SiCl2(g)": 78, "H2(g)": 78, "HCl(g)": 11, "SiF2(g)": 1.4}, "left_after_its_purge": {"Si*": 14, "TiF2*": 2.4, "TiF3*": 1.5, "F*": 0.078}, "change_in_solids": {"TiSi2(s)": 0.37, "TiSi(s)": -0.07}}]}, "simulated_window_up_to_400_°C": {"rev-vdW-DF2": "none", "r²SCAN+rVV10": "none", "optB88-vdW": "none", "RPBE": "375 to 400 °C", "agreement": "The functionals disagree on whether there is one.", "rev-vdW-DF2, if every adsorbate crowds every other": "none", "rev-vdW-DF2, if the steps whose tops weren't found have no barrier": "none", "rev-vdW-DF2, if a metal atom can join or leave the film with one halogen, as at a kink": "300 to 400 °C"}}